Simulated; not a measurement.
{"formula": "C4H2N2O4", "space_group": "P2_12_12_1", "property": "orbital make-up of the electronic states", "method": {"name": "r²SCAN+rVV10, with Löwdin's projections of the states", "program": "our DFT code", "known_error": "In our tests on 61 crystals, our DFT code and VASP agreed within 0.05 eV on a centre and 1 point on a share nine times in ten, but another choice of orbitals often changes a share by 10 to 60% of itself, and typically moves a centre by 0.1 eV, or by 0.3 for an early metal's d and 0.7 for a metal's p."}, "notes": ["Our DFT code projects the states on free atoms' orbitals, made orthogonal by Löwdin's method, and our own script averages over energy, so counts and shares are approximate.", "A shell's centre is the mean energy of the middle 80% of its filled states, over all its element's atoms, and its marks are the means around their 10% and 90% points. Its count includes its share of the bonds, so a formally empty shell has one too.", "Energies are from the valence-band top, and states are counted down to −12 eV. A shell may have gaps between its marks, so its centre is a mean and needn't be a level. Weight in a distant band can pull a mark far out, and the centre too.", "The shares of the highest filled and the lowest empty state are means over any states that are degenerate with them. Those within 0.3 eV can differ, since a flatter band nearby can outweigh that state.", "The rest of the states lies in shells that aren't named, such as most elements' outer s, or in no orbital, as between the atoms."], "caution": "Some of these results are doubtful; see the notes after them.", "values": {"filled_shells": {"C 2p": {"electrons_per_atom": 1.9, "centre_eV": -6.7, "lower_mark_eV": -10.7, "upper_mark_eV": -3.2}, "H 1s": {"electrons_per_atom": 0.5, "centre_eV": -7.87, "lower_mark_eV": -11.3, "upper_mark_eV": -5.0}, "O 2p": {"electrons_per_atom": 4.6, "centre_eV": -3.49, "lower_mark_eV": -6.8, "upper_mark_eV": -0.8}, "N 2p": {"electrons_per_atom": 3.8, "centre_eV": -6.3, "lower_mark_eV": -11.3, "upper_mark_eV": -1.4}}, "shares_within_0.3_eV_of_the_valence_band_top_percent": {"O 2p": 76, "C 2p": 11, "N 2p": 8, "H 1s": 1, "the rest": 5}, "shares_within_0.3_eV_of_the_conduction_band_bottom_percent": {"O 2p": 48, "C 2p": 43, "N 2p": 4, "the rest": 4}, "shares_of_the_highest_filled_state_percent": {"O 2p": 79, "C 2p": 10, "N 2p": 8, "H 1s": 1, "the rest": 4}, "shares_of_the_lowest_empty_state_percent": {"O 2p": 47, "C 2p": 44, "N 2p": 5, "H 1s": 1, "the rest": 4}}, "structure": {"cell": {"a": 5.753, "b": 5.82, "c": 13.588}, "sites": [["C", "4a", 0.0573, 0.2053, 0.3773], ["C", "4a", 0.0751, 0.4214, 0.4405], ["C", "4a", 0.1556, 0.6751, 0.1884], ["C", "4a", 0.2022, 0.9534, 0.6289], ["H", "4a", 0.0495, 0.1587, 0.7326], ["H", "4a", 0.1068, 0.215, 0.0255], ["O", "4a", 0.0531, 0.8065, 0.6319], ["O", "4a", 0.1776, 0.5053, 0.2396], ["O", "4a", 0.2088, 0.0638, 0.3783], ["O", "4a", 0.2426, 0.4531, 0.4934], ["N", "4a", 0.1047, 0.0714, 0.0687], ["N", "4a", 0.1862, 0.1513, 0.6847]], "relaxed_in": "r²SCAN+rVV10", "starting_structure": "a measured one, of the deuterated compound, from the Crystallography Open Database"}, "ground_state": {"method": "r²SCAN+rVV10", "program": "our DFT code", "energy_above_hull_meV_per_atom": 176, "magnetic_order": "none"}, "notes_on_the_results": {"notes": ["What a shell has below the lowest energy that is counted, as in the 2s bands of N, O and F, is left out, so its count can be short. That limit may run through a band here, so the marks and centres of C 2p, H 1s and N 2p may depend on it.", "The remaining notes are on the crystal's structure and ground state.", "Another structure of this formula, a measured one (COD 2228286) in space group P2_1/c, made of separate C₄H₂O₄N₂ molecules whose atoms are bonded differently, lies 30 meV per atom below the crystal.", "In our tests on crystals of molecules, so narrow a gap in r²SCAN+rVV10 was typically 25 to 40% narrower than HSE06's, which may itself be too narrow."]}, "run_times": {"this_property": ["Our DFT code, r²SCAN+rVV10 single point with density of states (48 atoms, 75 k-points, 400-point k-mesh for the density of states): 4.0 min on 16 vCPUs (Intel Xeon)."]}}